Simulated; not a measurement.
{"formula": "MgZnO2", "space_group": "R-3m", "property": "point defect", "of": {"defect": "Gd on Zn's site"}, "method": {"name": "HSE06 supercell at one k-point, with the atoms held where r²SCAN left them after a search in PBEsol, and corrected for its size, with the 4f electrons of Gd held in the core, as many as Gd³⁺ has", "program": "VASP 6.6.1, with our DFT code for the band gap and the permittivities, and pydefect 0.10.1 for the correction", "known_error": "This sort of defect wasn't checked systematically, but donors' levels deeper than 0.1 eV were 0.3 eV from measured ones on average, and anion vacancies' 0.5 eV; any level at which the 4f shell of Gd gains or loses an electron is missing, and so is any charge that needs one."}, "notes": ["Charges from +1 to −1 were calculated, in a supercell of 80 atoms whose images lie 9.9 Å apart. There, at one mean-value k-point, away from Γ, VASP relaxed ten defect structures with PBEsol, and then, with r²SCAN, the best at each charge that the defect held. A relaxation stops, often at its first step in the second functional, once it is predicted to gain under 4 meV more in the first or 8 meV in the second, and that gain is counted. One that runs out of steps may have up to 50 meV left. The size correction (after Kumagai and Oba) uses a static permittivity of 14.0 to 16.5 by axis.", "Only the nearest neighbours are listed, so longer bonds may be left out.", "The remaining notes are on the crystal's structure and ground state.", "The gap in r²SCAN is typically 20 to 30% too narrow, by our tests."], "caution": "Some of these results are doubtful; see the notes after them.", "values": {"host_band_gap_eV": 4.47, "stable_charges": [1, 0], "transition_levels": [{"charges": "+1/0", "above_valence_band_eV": 4.45, "below_conduction_band_eV": 0.02, "kind": "shallow donor"}]}, "structure": {"cell": {"a": 3.001, "c": 14.626}, "sites": [["Mg", "3a", 0, 0, 0], ["Zn", "3b", 0, 0, 0.5], ["O", "6c", 0, 0, 0.2523]], "relaxed_in": "r²SCAN", "starting_structure": "a calculated one from the Alexandria database"}, "ground_state": {"method": "r²SCAN", "program": "our DFT code", "energy_above_hull_meV_per_atom": 50, "magnetic_order": "none"}, "notes_on_the_results": {"notes": ["VASP then ran HSE06 on two of the defect's structures and on the perfect cell, with the atoms held. Those are the states that were stable in r²SCAN or might become so, and the hybrid hasn't tested any other charge. The valence-band top is the perfect cell's highest level, moved by r²SCAN's step from its k-point to the true top, and the gap of 4.5 eV is HSE06's by our DFT code.", "As the Fermi level rises through the gap, the defect's charge goes from +1 to 0. (+1/0) is shallow: no deeper state of its electron was found, and a hydrogen-like model with a calculated band mass of 0.3 free-electron masses binds it by roughly 0.017 eV. No negative state was found to be stable in the gap.", "Counting from the valence-band top, the study from r²SCAN's energies, in the same gap, has (+1/0) shallow, about 0.017 eV from the conduction-band bottom by a hydrogen-like model.", "At a charge of +1, it has 6 O at 2.23 Å, where Zn had 6 O at 2.14 Å.", "In HSE06 some of the charge is in a band at a charge of 0, so that state is left out.", "The 4f electrons of Gd are held in the core, so any band edge, level or trapping that they would bring is left out. At a charge of −1 the extra electrons spread widely from each of the search's usual starting structures that settled in PBEsol, whose conduction band lies too low. So three distorted starting structures were relaxed again at a k-point where that band lies 1.14 eV higher. The lowest structure that kept those electrons localised was relaxed in r²SCAN at the usual k-point, and kept them there too.", "These further numbers aren't settled. A state at a charge of 0 isn't counted, since some of the charge is in a band. If it is counted, then by HSE06's own states, at +1 and 0, (+1/0) lies 0.47 eV inside the conduction band. The energy of so spread an electron depends on the cell. At its one k-point, the perfect crystal's lowest empty level lies 0.76 eV above the conduction-band bottom, and the electron gains up to 0.17 eV by exchange with itself.", "A shallow level's depth isn't the hybrid's own, since the model takes its mass and permittivity from the study in r²SCAN. HSE06 often makes so wide a gap too narrow, by a few tenths of an eV or, in the widest, by over 2 eV, so levels may lie further from one edge or both than is given, and one just inside the true gap may be missed."]}, "run_times": {"this_property": ["Our DFT code, r²SCAN single point (4 atoms, 256 k-points): 5 s on 4 vCPUs (AMD EPYC).", "Our DFT code, HSE06 single point with band energies (4 atoms, 196 k-points, bands at 2 k-points): 9 s on 16 vCPUs (AMD EPYC).", "Our DFT code, r²SCAN single point with band energies (4 atoms, 500 k-points, bands at 4 k-points): 3 s on 4 vCPUs (AMD EPYC).", "Our DFT code, r²SCAN DFPT Γ-point phonons, permittivity and Born charges with their ground state (4 atoms, 256 k-points, further k-points of its own for the field's response): 10 s on 4 vCPUs (AMD EPYC).", "pydefect, finite-size charge corrections, 11 runs: 2 to 3 s each on 4 vCPUs (Intel Xeon), summing to 23 s.", "Its runs, timed or not, include those on the perfect crystal, and the semilocal search for the defect's structures."]}}